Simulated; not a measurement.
{"formula": "Zr2Ni2Ga", "space_group": "P4/mbm", "property": "Bader charges", "method": {"name": "r²SCAN, with Bader's analysis of the density", "program": "our DFT code", "known_error": "In our tests on over 100 crystals, our DFT code's and VASP's mean charges of an element differed by 0.01 e in the median, and by about 0.3 e at most, in perchlorates, where our DFT code's match a calculation with all the electrons."}, "notes": ["A Bader charge is not an oxidation state: in a salt it's usually smaller, and in an alloy it also counts how the atoms share the space.", "Our own script averages the atoms' charges, and gives any maximum of the density on a bond between two like atoms of a non-metal or metalloid to those atoms.", "Electrons between the atoms, as in an electride, count as an atom's unless the density has a maximum there."], "structure": {"cell": {"a": 6.961, "c": 3.312}, "sites": [["Zr", "4g", 0.1747, 0.6747, 0], ["Ni", "4h", 0.3744, 0.8744, 0.5], ["Ga", "2b", 0, 0, 0.5]], "relaxed_in": "r²SCAN", "starting_structure": "a calculated one from the Open Quantum Materials Database"}, "values": {"mean_charges_e": {"Zr": 1.51, "Ni": -1.22, "Ga": -0.58}, "mean_basin_volumes_Å3": {"Zr": 13.9, "Ni": 16.5, "Ga": 19.3}}, "ground_state": {"method": "r²SCAN", "program": "our DFT code", "energy_above_hull_meV_per_atom": 25, "magnetic_order": "none"}, "run_times": {"this_property": ["Our DFT code, r²SCAN single point with Bader charges (10 atoms, 500 k-points): 29 s on 4 vCPUs (AMD EPYC)."]}}